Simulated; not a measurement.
{"step": "SiCl3F* → SiCl2F* + Cl*", "face": "C54-TiSi₂(131)", "about": "Part of a network of reactions for the thermal atomic layer deposition of TiSi2 on itself. The slab was cut from the crystal at rev-vdW-DF2's lattice (a = 4.805, b = 8.267, c = 8.541 Å), and is 7.5 Å thick, with its lowest 50% of atoms held and Si and Ti outermost. In rev-vdW-DF2 its surface energy is 10% above that of the lowest face that was tried, (111), at chemical potentials midway between those of the film's equilibria with its two neighbouring solids. In rev-vdW-DF2's tests of this slab with Cl, CO and an adatom, a finer k-mesh than the energies' moved an energy of adsorption by up to 0.01 eV (0.8%), a wider cell (where the site was the same) by 0.008 eV (0.5%), and more held layers by 0.01 eV (0.7%), where the percentages are of those energies' mean size. By rev-vdW-DF2's static energies this ending would take up more Si even at the film's Si-poor limit, so a lone fragment here binds to a face that would probably be partly covered. The film is taken to be this form of the crystal, though it may grow in another, or be amorphous.", "method": "Plane-wave PAW DFT in our DFT code. rev-vdW-DF2 made the structures and vibrations, from starts that learned potentials proposed, and r²SCAN+rVV10, optB88-vdW and RPBE are single points on those structures. optB88-vdW is close kin to rev-vdW-DF2, so their agreement shows little, and RPBE has no dispersion, so it binds large fragments too weakly. A star marks what is adsorbed. Each fragment is alone in its cell on a clean face, where a film that grows is crowded and rough. Energies are electronic, with no zero-point energy unless they say so. The slab is Ti24Si48, with its lowest 36 atoms held, in a cell of 1.11 nm² by 25 Å, with a dipole correction. Its k-mesh is 2×2 shifted for structures and 3×3 shifted for energies, which are extrapolated from a Gaussian smearing of 0.2 eV. Each energy had a search for lower electronic states. rev-vdW-DF2's also tested for a magnet, and the other methods have spin only where it found one. Wavenumbers are with the slab held still, so by the reduced mass the stretch of a bond to one of its atoms is too low, by up to about half where that atom is much the lighter. Reactants and products are each at their lowest found, and apart, from runs that aren't among those timed here. For a metal complex that any cycle doses, a whole silane, H2, O2, O3 and N2O, that is only among the forms in which it lands from the gas. Free molecules and solids were relaxed in rev-vdW-DF2 too, in cells and meshes of their own, and each method has one cutoff for them and the slab. Atoms count as bonded within 1.22 times the sum of their covalent radii plus 0.1 Å, and hollows of different stacking aren't told apart.", "search": "The learned potential PET-MAD began 18 scans and 40 guesses with the bonds half made, and refined the lowest, which it also tried at 24 other places. Another learned potential climbed from 32 copies of the lowest tops. DFT tried 2 of the lowest paths, and a lower one may exist. Moves between sites and conformers are taken to be faster than the step. One calculator jumped between all these structures, which is the likely cause of any warning on its trajectory's energy.", "known_errors": ["Against 15 barriers of small molecules on Ru, Rh, Ir and NiAl, derived from measurements (three are those of functionals that match molecular beams, one of them RPBE), the mean absolute error was 0.41 eV (46% of the mean size) in rev-vdW-DF2, 0.50 (55%) in r²SCAN+rVV10, 0.35 (39%) in optB88-vdW and 0.16 (18%) in RPBE. On average rev-vdW-DF2 put the 7 from the gas 0.56 eV (77%) too low, the 5 splittings on the surface 0.29 eV (31%) too low and the 3 recombinations 0.28 eV (22%) too high. In rev-vdW-DF2, 29 differences between them of over 0.2 eV (0.87 on average) were 58% off, and 86% had the right sign. So rev-vdW-DF2 missed our pass mark (0.2 eV and 25%, with differences under 50% off and 85% right in sign). RPBE met it. Trends between faces are barely tested. No measured case had a halogen, a precursor or a large ligand, or was on Mo or a silicide.", "A random 162 steps were searched again on PET-MAD alone, about three times as hard and from another seed. In rev-vdW-DF2 its top was over 0.1 eV lower (about 14% of a typical barrier) in 24, and that much higher in 11. Only 10 of the lower ones were converged saddles that lead to the products, and those were at most 0.5 eV lower.", "As a test of the program alone, VASP made r²SCAN+rVV10 single points on the same structures for 1099 steps of smaller fragments without spin. Its barriers differed from our DFT code's by a mean 0.004 eV (0.6% of their mean size), and by at most 0.03."], "outcome": "The top is a saddle that was converged on DFT's forces, with a negative curvature along its mode. DFT relaxations from its two sides gave the structures before and after it. Those could stop at 0.05 eV/Å, so either may be a shelf and no true minimum.", "top_above_the_reactants_eV": {"rev-vdW-DF2": 0.26, "r²SCAN+rVV10": 0.32, "optB88-vdW": 0.26, "RPBE": 0.28, "range": "0.06 eV, 21% of their mean size (0.06 eV without RPBE)"}, "top_above_the_free_molecule_eV": {"rev-vdW-DF2": -0.5, "r²SCAN+rVV10": -0.48, "optB88-vdW": -0.59, "RPBE": 0.49, "range": "1.08 eV, 210% of their mean size (0.11 eV without RPBE)", "signs": "differ, but only by RPBE's"}, "reaction_energy_eV": {"rev-vdW-DF2": -2.46, "r²SCAN+rVV10": -2.32, "optB88-vdW": -2.42, "RPBE": -2.19, "range": "0.27 eV, 12% of their mean size (0.14 eV without RPBE)", "signs": "agree"}, "rates": {"about": "By transition-state theory, at kT/h over the highest in free energy of the top and the two sides, with no tunnelling, diffusion or count of equivalent paths. Where two fragments meet, a constant is per site, and is to be multiplied by both coverages. The adsorbate's atoms vibrate harmonically on a rigid slab, with imaginary modes and those under 50 cm⁻¹ raised to that, which understates the entropy of what is loosely bound.", "°C": [200, 300, 400], "forward": {"rev-vdW-DF2_zero_point_change_to_the_top_eV": -0.03, "rev-vdW-DF2_prefactor_over_the_top_at_300_°C_per_s": "3.2e+12", "log10_rate_constant_per_s": {"rev-vdW-DF2": [10.1, 10.5, 10.9], "r²SCAN+rVV10": [9.5, 10.0, 10.4], "optB88-vdW": [10.1, 10.5, 10.9], "RPBE": [9.8, 10.3, 10.7], "range": [0.6, 0.5, 0.5], "range_without_RPBE": [0.6, 0.5, 0.5]}}, "backward": {"rev-vdW-DF2_zero_point_change_to_the_top_eV": 0.01, "rev-vdW-DF2_prefactor_over_the_top_at_300_°C_per_s": "3.9e+12", "log10_rate_constant_per_s": {"rev-vdW-DF2": [-16.4, -11.3, -7.8], "r²SCAN+rVV10": [-15.6, -10.7, -7.3], "optB88-vdW": [-16.0, -11.0, -7.5], "RPBE": [-13.8, -9.2, -6.0], "range": [2.6, 2.1, 1.8], "range_without_RPBE": [0.8, 0.6, 0.5]}}, "from_the_gas": {"about": "Of an ideal gas that is trapped at every collision, and then either leaves or takes this step, on 15 sites a nm².", "collisions_per_site_and_s_at_10_Pa": [6500.0, 5900.0, 5500.0], "log10_chance_per_collision": {"rev-vdW-DF2": [0.0, -0.2, -0.4], "r²SCAN+rVV10": [0.0, -0.2, -0.4], "optB88-vdW": [0.0, 0.0, -0.1], "RPBE": [-9.4, -8.3, -7.5], "range": [9.4, 8.3, 7.4], "range_without_RPBE": [0.0, 0.2, 0.3]}}}, "in_rev-vdW-DF2": {"apart": {"SiCl3F*": "Cl to 1 Ti (×2)", "Cl*": "Cl to 1 Ti", "SiCl2F*": "Si to 2 Si and 2 Ti; Cl to 1 Ti (×2)"}, "along_the_path": {"before": {"eV_against_the_top_on_the_structures_mesh": -0.17, "parting_Si2–Cl3_Å": 2.06, "bonded": "F to 1 Ti; Cl to 1 Ti"}, "top": {"eV_against_the_top_on_the_structures_mesh": 0.0, "parting_Si2–Cl3_Å": 2.17, "bonded": "F to 1 Ti; Cl to 1 Ti"}, "after": {"eV_against_the_top_on_the_structures_mesh": -1.33, "parting_Si2–Cl3_Å": 3.39, "bonded": "F to 1 Ti; Si to 1 Si and 1 Ti; Cl to 1 Ti"}}, "at_the_top": {"bonds_to_the_slab_Å": {"F1–Ti(s)": [2.2], "Cl3–Ti(s)": [2.58]}, "own_bonds_Å": {"F1–Si2": 1.67, "Si2–Cl3": 2.17, "Si2–Cl4": 2.04, "Si2–Cl5": 2.03}, "bader_charge_e": -0.28, "bader_charges_e": {"F1": -0.89, "Si2": 2.77, "Cl3": -0.73, "Cl4": -0.7, "Cl5": -0.72}, "work_function_eV": {"clean": 4.38, "with_it": 4.27}, "d_band_centre_of_the_bonded_atoms_when_clean_eV": 0.95, "largest_move_of_a_slab_atom_Å": 0.07, "wavenumbers_cm-1": "161i 23 41 53 61 102 126 145 180 204 246 345 489 581 673", "structure_Å": "F1 0.00 0.00 2.14; Si2 -0.93 -1.18 2.85; Cl3 -2.85 -2.06 2.37; Cl4 -1.44 -0.20 4.57; Cl5 0.36 -2.70 3.23; Ti(s) 0.39 0.24 -0.01; Ti(s) -3.23 -2.98 -0.01"}}, "notes": ["SiCl3F* is taken as it lands from the gas, with no full bond from its Si to the slab. A form with one may be much lower, and may be the one in which it lands on another face.", "In RPBE the reactant lies above the free molecule at this structure, so that method's rates here mean little."], "run_times": ["a search for a fragment's poses with the learned potential PET-MAD (77 atoms): 510 s on 16 vCPUs (Intel Xeon).", "a search for a step's saddles with the learned potential PET-MAD (77 atoms): 1,180 s on 16 vCPUs (Intel Xeon).", "rev-vdW-DF2 search for a saddle and its ends in our DFT code, with the learned potential PET-MAD choosing the steps, 2 runs (77 atoms): 318 to 346 s each on 16 vCPUs (AMD EPYC, Intel Xeon).", "rev-vdW-DF2 relaxation of a slab in our DFT code (72 atoms): 31 s on 16 vCPUs (AMD EPYC).", "rev-vdW-DF2 single point on a slab in our DFT code, with a search for lower electronic states, 3 runs (72 to 77 atoms): 14 to 344 s each on 16 vCPUs (AMD EPYC).", "r²SCAN+rVV10 single point on a slab in our DFT code, with a search for lower electronic states, 2 runs (72 to 77 atoms): 104 to 141 s each on 16 vCPUs (AMD EPYC).", "optB88-vdW single point on a slab in our DFT code, with a search for lower electronic states, 2 runs (72 to 77 atoms): 31 to 68 s each on 16 vCPUs (AMD EPYC, Intel Xeon).", "RPBE single point on a slab in our DFT code, with a search for lower electronic states, 2 runs (72 to 77 atoms): 40 to 94 s each on 16 vCPUs (Intel Xeon).", "searches for saddles and their ends with a learned potential, and not DFT (77 atoms): 31 s on one shared H100.", "rev-vdW-DF2 force constants of an adsorbate by finite differences in our DFT code (77 atoms): 310 s on 16 vCPUs (AMD EPYC)."]}